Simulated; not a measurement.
{"material": "amorphous SiO₂/largely crystalline HfO₂ with an oxide layer of 75% Li and 25% Sr", "family": "dipole layers between amorphous silica and largely crystalline hafnia", "design": {"dopant": "Sr", "codopant": "Li", "share": 75}, "added_cations_1e14_per_cm2": {"Li": 5.44, "Sr": 1.81}, "method": "Learned potentials made this structure. NEP89 quenched the two films, and PET-MAD relaxed them, and then, with every mass set to 25 u, melted the middle of the stack at 5000 K, held it at 3200 K for 4.5 ps, cooled it to 1400 K in 9 ps and then to 100 K, and relaxed it. r²SCAN at 500 eV (PAW, Γ point, dipole correction) then relaxed it for up to 12 steps, towards 0.12 eV/Å. Atoms tagged 0 stayed where the potentials put them, and those tagged 2 moved as one body. The undoped stacks' and crystalline oxides' values were calculated beforehand in the DFT code, with the same PAW files. A threshold shift is the vacuum step of a blank, which is the same stack with a layer of HfO₂, less this stack's.", "check_against_measurements": "This method missed its check: for six elements, differences between mean shifts were 0.32 V off, where 0.25 was allowed and predicting no change gives 0.44. That supports a large change's direction, and not its size. The other quantities are unchecked. No measured shift was compared for Li. Measured with Sr alone, in other stacks: the most negative of five caps of unknown dose (Kirsch et al., Applied Physics Letters, 2008), whose shifts were 0.25 to 0.6 V in size (Sivasubramani et al., VLSI Symposium 2007).", "limits": "There is no silicon channel, gate metal or fixed charge, and the layer was put at the interface by hand. The potentials have no explicit long-range electrostatics. PET-MAD's energies favour large dipoles more than r²SCAN's do, so it probably exaggerates differences between layers. The slab's free faces can set its gap. The melt's height is fixed by an assumed volume for each oxide, which the added thickness mostly repeats.", "note": "This is one small glass. Its step scatters from glass to glass by 0.6 to 1.2 V, depending on the layer, so only the mean of many is a prediction. A state's shares are as the DFT code divides it among the atoms, and another division would give other shares.", "zero_of_the_shifts": "The blank only adds HfO₂ to HfO₂, which should shift nothing, yet its vacuum step lies 0.26 ± 0.05 V from that of the stack with no layer, for an unknown cause. So the zero of these shifts is unsure by about that much, and those from the blank were mostly more negative than the measured ones.", "threshold_shift_of_all_cells_V": {"mean": -1.035, "standard_error": 0.076, "cells": 128, "mean_from_the_stack_with_no_layer": -0.77}, "r2SCAN": {"vacuum_step_hafnia_less_silica_eV": -0.108, "slab_gap_eV": 4.199, "highest_filled_state_shares": {"Si": 0.0, "O": 0.96, "Hf": 0.04, "Li": 0.0, "Sr": 0.0}, "lowest_empty_state_shares": {"Si": 0.08, "O": 0.63, "Hf": 0.19, "Li": 0.04, "Sr": 0.07}, "threshold_shift_V": -1.436, "largest_force_left_eV_per_angstrom": 0.118, "dopants": {"Li": {"effective_coordination_number": 3.25, "oxygen_bond_angstrom": 1.961, "share_of_its_oxygens_on_Si": 0.35, "share_of_its_oxygens_on_Hf": 0.82}, "Sr": {"effective_coordination_number": 4.76, "oxygen_bond_angstrom": 2.538, "share_of_its_oxygens_on_Si": 0.33, "share_of_its_oxygens_on_Hf": 0.89}}, "Si_O_Si_bridges": 44, "oxygens_on_one_Si": 8, "O_O_bonds": 0}, "structure_from_the_learned_potentials": {"cell_angstrom": [10.5, 10.5, 28.0], "elements": "Si O Si Si Si O O O O Si O O Si O O O O O Si O O Si O O Si Si O Si O Si O O O O Si O O Si O Si O O O Si Si O Si Si Si O Si O O O Si O O O O O O O O Si O O O O O Si O O Hf O Hf O O O O O O Hf O O O Hf Hf O Hf O O Hf Hf Hf O O Hf O Hf O O Hf Hf Hf O Hf O O O Hf O O Hf Hf Hf O O O O O O Hf O O Hf O O O O O O O O O O Hf O O Hf Hf O O O O Li Li Li O Sr O O O O Li Li Li Sr", "tags": "0000100111000100000111001101100111011011100001101100001110011011110010002212121222122121222221112111211221222211221221211221112222211111121111111111111111111", "positions_angstrom": [[8.664, 9.329, 6.29], [10.185, 8.838, 6.229], [7.684, 6.596, 6.143], [7.259, 2.282, 8.568], [8.856, 8.58, 11.236], [2.057, 10.131, 6.211], [5.978, 1.662, 7.775], [2.527, 5.743, 11.4], [6.319, 9.331, 12.396], [2.797, 2.375, 9.116], [9.453, 3.037, 5.296], [3.985, 9.291, 7.686], [4.941, 5.082, 6.316], [10.275, 0.074, 9.345], [10.035, 4.465, 7.545], [1.264, 8.725, 8.274], [8.048, 9.364, 7.81], [1.68, 3.224, 8.342], [7.469, 8.053, 8.609], [8.659, 5.089, 17.741], [3.547, 7.322, 9.513], [8.395, 0.271, 16.212], [6.226, 5.941, 5.8], [8.746, 0.332, 5.679], [5.24, 4.37, 9.245], [3.866, 6.451, 10.841], [8.416, 2.32, 7.453], [9.243, 0.815, 10.376], [4.152, 3.188, 9.378], [5.539, 1.998, 6.229], [4.389, 0.881, 5.959], [1.356, 8.879, 13.341], [10.314, 8.202, 10.542], [7.88, 1.41, 9.771], [3.386, 0.126, 7.0], [2.227, 1.966, 10.553], [0.497, 4.897, 10.014], [2.026, 5.938, 6.163], [8.822, 10.184, 11.444], [4.842, 9.117, 11.851], [6.727, 3.704, 9.183], [6.88, 1.986, 5.306], [7.811, 8.13, 5.541], [4.512, 8.522, 8.987], [0.859, 4.606, 8.459], [10.091, 1.963, 11.131], [1.108, 2.077, 11.687], [1.22, 8.806, 6.653], [1.082, 5.029, 11.52], [5.029, 5.354, 10.526], [9.922, 4.499, 5.916], [8.8, 5.603, 5.52], [1.813, 5.718, 7.764], [5.887, 7.891, 8.468], [2.073, 9.936, 12.402], [0.08, 5.752, 12.564], [8.764, 7.879, 12.662], [4.932, 5.23, 7.919], [3.539, 5.602, 5.697], [4.789, 9.481, 10.261], [4.247, 0.827, 18.212], [0.9, 5.006, 5.4], [4.407, 7.492, 11.983], [0.727, 9.282, 9.688], [7.783, 8.031, 10.172], [1.86, 9.667, 10.78], [4.967, 3.49, 6.005], [1.839, 7.519, 5.91], [7.446, 1.532, 15.8], [8.409, 1.913, 5.882], [7.998, 6.759, 7.757], [3.024, 1.074, 8.243], [6.268, 5.245, 21.178], [7.38, 3.496, 20.888], [6.163, 0.042, 18.464], [10.101, 10.493, 20.69], [0.854, 3.995, 16.481], [7.71, 1.746, 22.702], [8.328, 9.451, 15.24], [4.902, 1.743, 22.654], [10.1, 3.488, 20.686], [3.604, 10.493, 22.277], [2.294, 4.815, 14.446], [2.132, 10.492, 20.885], [7.382, 10.498, 20.889], [7.087, 8.401, 14.004], [1.016, 1.742, 21.167], [6.375, 5.236, 19.107], [1.018, 8.743, 21.17], [2.46, 8.744, 22.7], [2.459, 1.745, 22.693], [8.856, 3.493, 22.275], [1.018, 5.242, 21.168], [0.604, 2.029, 17.166], [10.294, 6.433, 15.419], [1.886, 6.723, 16.949], [6.269, 8.747, 21.176], [1.993, 0.362, 16.686], [10.418, 6.025, 17.486], [8.135, 10.426, 17.784], [4.852, 10.496, 20.694], [2.688, 6.948, 18.814], [0.315, 4.826, 14.479], [8.855, 10.495, 22.277], [7.712, 5.244, 22.704], [8.126, 3.36, 16.401], [10.154, 1.744, 22.647], [4.902, 5.244, 22.653], [2.13, 6.993, 20.886], [6.266, 1.746, 21.177], [3.693, 8.55, 17.982], [1.087, 5.554, 19.067], [3.604, 6.992, 22.278], [3.602, 3.493, 22.277], [5.001, 8.03, 16.493], [10.099, 6.992, 20.686], [4.902, 8.742, 22.65], [1.397, 8.726, 19.082], [2.459, 5.243, 22.699], [6.284, 3.98, 16.709], [6.347, 2.035, 19.015], [8.858, 6.993, 22.278], [7.712, 8.749, 22.704], [6.711, 7.118, 16.782], [5.154, 3.704, 18.366], [3.825, 5.376, 18.318], [4.851, 6.993, 20.693], [10.154, 5.241, 22.643], [4.851, 3.493, 20.695], [2.131, 3.495, 20.882], [10.154, 8.738, 22.646], [9.989, 0.706, 16.06], [6.831, 6.486, 13.965], [5.73, 9.94, 16.658], [1.269, 1.507, 18.961], [7.547, 6.842, 18.511], [9.322, 2.557, 17.787], [7.38, 6.996, 20.894], [2.569, 10.395, 18.543], [2.972, 4.99, 16.292], [3.742, 3.222, 16.872], [9.369, 7.63, 18.024], [4.398, 6.217, 15.667], [1.482, 0.941, 12.771], [8.786, 3.546, 19.296], [8.339, 5.995, 13.04], [6.251, 5.633, 15.601], [5.144, 8.558, 14.608], [4.301, 1.122, 15.744], [6.492, 8.608, 19.09], [3.698, 10.015, 12.6], [9.051, 3.894, 14.742], [1.184, 3.576, 12.298], [0.254, 7.605, 12.619], [9.411, 9.561, 18.926], [4.781, 6.759, 13.862], [0.492, 8.949, 15.599]]}, "structure_after_r2SCAN": {"cell_angstrom": [10.5, 10.5, 28.0], "elements": "Si O Si Si Si O O O O Si O O Si O O O O O Si O O Si O O Si Si O Si O Si O O O O Si O O Si O Si O O O Si Si O Si Si Si O Si O O O Si O O O O O O O O Si O O O O O Si O O Hf O Hf O O O O O O Hf O O O Hf Hf O Hf O O Hf Hf Hf O O Hf O Hf O O Hf Hf Hf O Hf O O O Hf O O Hf Hf Hf O O O O O O Hf O O Hf O O O O O O O O O O Hf O O Hf Hf O O O O Li Li Li O Sr O O O O Li Li Li Sr", "tags": "0000100111000100000111001101100111011011100001101100001110011011110010002212121222122121222221112111211221222211221221211221112222211111121111111111111111111", "positions_angstrom": [[8.664, 9.329, 6.29], [10.185, 8.838, 6.229], [7.684, 6.596, 6.143], [7.259, 2.282, 8.568], [8.881, 8.578, 11.23], [2.057, 10.131, 6.211], [5.978, 1.662, 7.775], [2.57, 5.722, 11.389], [6.384, 9.304, 12.38], [2.797, 2.376, 9.118], [9.453, 3.037, 5.296], [3.985, 9.291, 7.686], [4.941, 5.082, 6.316], [10.294, 0.093, 9.335], [10.035, 4.465, 7.545], [1.264, 8.725, 8.274], [8.048, 9.364, 7.81], [1.68, 3.224, 8.342], [7.469, 8.053, 8.609], [8.857, 5.106, 17.793], [3.554, 7.326, 9.522], [8.598, 0.294, 16.22], [6.226, 5.941, 5.8], [8.746, 0.332, 5.679], [5.241, 4.373, 9.247], [3.892, 6.461, 10.854], [8.416, 2.32, 7.453], [9.266, 0.826, 10.381], [4.153, 3.194, 9.361], [5.539, 1.998, 6.229], [4.389, 0.881, 5.959], [1.426, 8.868, 13.321], [10.334, 8.208, 10.523], [7.902, 1.428, 9.769], [3.386, 0.126, 7.0], [2.244, 1.961, 10.55], [0.521, 4.899, 10.019], [2.026, 5.938, 6.163], [8.846, 10.183, 11.43], [4.901, 9.117, 11.845], [6.73, 3.706, 9.173], [6.88, 1.986, 5.306], [7.811, 8.13, 5.541], [4.512, 8.522, 8.987], [0.859, 4.606, 8.459], [10.115, 1.975, 11.131], [1.133, 2.08, 11.693], [1.22, 8.806, 6.653], [1.117, 5.028, 11.533], [5.052, 5.363, 10.518], [9.922, 4.499, 5.916], [8.8, 5.603, 5.52], [1.813, 5.718, 7.764], [5.887, 7.891, 8.468], [2.121, 9.935, 12.385], [0.154, 5.764, 12.591], [8.826, 7.875, 12.652], [4.932, 5.23, 7.919], [3.539, 5.602, 5.697], [4.826, 9.483, 10.249], [4.46, 0.833, 18.249], [0.9, 5.006, 5.4], [4.447, 7.498, 11.984], [0.738, 9.296, 9.691], [7.808, 8.03, 10.161], [1.89, 9.677, 10.76], [4.967, 3.49, 6.005], [1.839, 7.519, 5.91], [7.654, 1.566, 15.834], [8.409, 1.913, 5.882], [7.998, 6.759, 7.757], [3.024, 1.074, 8.243], [6.484, 5.275, 21.22], [7.596, 3.526, 20.929], [6.393, 0.068, 18.504], [10.317, 10.523, 20.732], [1.033, 4.036, 16.515], [7.926, 1.776, 22.743], [8.483, 9.499, 15.213], [5.118, 1.773, 22.695], [10.316, 3.518, 20.727], [3.82, 10.523, 22.318], [2.453, 4.874, 14.479], [2.348, 10.522, 20.926], [7.597, 10.528, 20.93], [7.189, 8.436, 14.023], [1.232, 1.772, 21.208], [6.587, 5.261, 19.144], [1.234, 8.773, 21.211], [2.676, 8.774, 22.741], [2.675, 1.775, 22.734], [9.072, 3.523, 22.316], [1.234, 5.272, 21.209], [0.811, 2.05, 17.196], [10.464, 6.477, 15.457], [2.065, 6.757, 16.992], [6.485, 8.777, 21.218], [2.199, 0.387, 16.728], [10.605, 6.049, 17.54], [8.342, 10.427, 17.789], [5.068, 10.526, 20.735], [2.88, 6.985, 18.864], [0.477, 4.868, 14.538], [9.071, 10.525, 22.318], [7.928, 5.274, 22.745], [8.308, 3.392, 16.458], [10.37, 1.774, 22.688], [5.118, 5.274, 22.694], [2.346, 7.023, 20.927], [6.482, 1.776, 21.218], [3.89, 8.577, 18.019], [1.294, 5.58, 19.103], [3.82, 7.022, 22.319], [3.818, 3.523, 22.318], [5.188, 8.059, 16.549], [10.315, 7.022, 20.728], [5.118, 8.772, 22.691], [1.598, 8.765, 19.118], [2.675, 5.273, 22.74], [6.466, 4.0, 16.757], [6.553, 2.068, 19.044], [9.074, 7.023, 22.319], [7.928, 8.779, 22.745], [6.9, 7.146, 16.818], [5.343, 3.749, 18.422], [4.03, 5.43, 18.352], [5.067, 7.023, 20.734], [10.37, 5.271, 22.684], [5.067, 3.523, 20.736], [2.347, 3.525, 20.923], [10.37, 8.768, 22.687], [10.196, 0.71, 16.083], [6.938, 6.524, 14.006], [5.936, 9.952, 16.698], [1.479, 1.546, 18.989], [7.741, 6.874, 18.547], [9.533, 2.569, 17.814], [7.596, 7.026, 20.935], [2.769, 10.43, 18.592], [3.145, 5.031, 16.336], [3.919, 3.262, 16.928], [9.565, 7.656, 18.072], [4.575, 6.249, 15.713], [1.51, 0.93, 12.754], [8.987, 3.529, 19.346], [8.449, 5.984, 13.131], [6.41, 5.654, 15.656], [5.263, 8.596, 14.645], [4.53, 1.182, 15.817], [6.699, 8.634, 19.126], [3.747, 10.02, 12.566], [9.207, 3.937, 14.787], [1.24, 3.573, 12.302], [0.285, 7.616, 12.66], [9.644, 9.589, 18.952], [4.907, 6.781, 13.919], [0.691, 8.949, 15.664]]}, "run_times": ["melt and quench of 2 cells with the learned potential PET-MAD, 64 runs (157 atoms): 3,216 to 5,076 s each on 4 vCPUs (AMD EPYC).", "r²SCAN relaxation, 128 runs (157 atoms): 80 to 782 s each on 16 vCPUs (AMD EPYC, Intel Xeon).", "HSE06 single point, 4 runs (157 atoms): 375 to 654 s each on 16 vCPUs (AMD EPYC)."]}